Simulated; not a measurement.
{"formula": "LuAsSe", "space_group": "Pnma", "property": "Seebeck coefficient against doping and temperature", "of": {"carriers": "electrons"}, "method": {"name": "Boltzmann equation at a constant relaxation time, on HSE06's bands with spin–orbit coupling, as our own script fitted them to its levels and r²SCAN's", "program": "The DFT code and BoltzTraP2 26.3.1", "known_error": "In our tests on five undoped semimetals at 300 K, it had the wrong sign in two, and missed the measured coefficients by 8 to 79 μV/K, while it gave another, Fe₂VAl, a false gap of about 1 eV. In later tests with the DFT code on ScAs and WSi₂, whose bands overlap by over 1 eV, it had the right signs, and missed their small coefficients by up to 7 μV/K. In our tests on 16 doped crystals with gaps under 1 eV in r²SCAN, it missed 66 measured coefficients by 20 μV/K in the median, and nine in ten by under 70."}, "notes": ["BoltzTraP2 interpolated the bands from 696 k-points that symmetry leaves distinct, and misses further points near the edges by about 18 meV.", "Each mass is that of one parabolic band with as many electrons and the same conductivity or Seebeck coefficient. Those are of the electrons alone, and count the undoped crystal's own among them.", "While one sign of carrier conducts, the coefficient depends on how the relaxation time changes with energy, and not on its length. The second set of values has scattering in proportion to the density of states, which in doped crystals missed measurements by more, nearly always falling short, and sometimes had the wrong sign.", "Doping only moves the Fermi level in the static crystal's bands, which is crude at 10²¹ per cm³. Phonon drag and polarons are left out, and whether the crystal can be so doped or so heated isn't calculated."], "caution": "Some of these results are doubtful; see the notes after them.", "values": {"seebeck_coefficient_microvolt_per_K": null}, "structure": {"cell": {"a": 17.185, "b": 3.837, "c": 3.863}, "sites": [["Lu", "4c", 0.1394, 0.25, 0.2355], ["As", "4c", 0.0014, 0.25, 0.719], ["Se", "4c", 0.312, 0.25, 0.2379]], "relaxed_in": "r²SCAN", "starting_structure": "a calculated one from the Materials Project"}, "ground_state": {"method": "r²SCAN", "program": "dft", "energy_above_hull_meV_per_atom": 10, "magnetic_order": "none"}, "notes_on_the_results": {"notes": ["The interpolation misses further points near the edges by about 18 meV, which is more than our check allows. So the figures are only a guide, and aren't counted as this crystal's values.", "The bands are r²SCAN's, corrected by a fit to HSE06's own levels at 50 k-points. Near the edges the fit misses a point that is left out of it by about 17 meV, on average.", "The bands have a gap of 0.06 eV, against a gap of 0.05 eV in r²SCAN with spin–orbit coupling. A narrow gap or an overlap can change much with the method, and these results with it. HSE06 was made self-consistent on a thin k-mesh, which can widen a narrow gap by about 0.05 eV.", "Within 0.3 eV of their bottom, the conduction bands have minima at a point near k = (0.33, 0.02, 0.47) (2 valleys), at a point near k = (0.5, 0.02, 0.5) (2 valleys, 0.01 eV higher) and at the zone-boundary point k = (0.5, 0, 0.5) (one valley, shared by 2 bands, 0.28 eV higher). Here k is in the reciprocal axes of the conventional cell. Near the conduction band's bottom the fit misses one of HSE06's own levels by 42 meV, so a valley there may be only the fit's, and the electrons' masses and coefficients may be well off. Valleys with a barrier of under 15 meV between them count as one.", "If the real crystal has a gap, even HSE06 may leave it too narrow or closed, since the structure was relaxed without one, which can move the bonds that set it.", "The undoped crystal's own electrons and holes change the coefficient by 10 μV/K or more up to 10¹⁹ per cm³ at 300 K, up to 10¹⁹ at 600 K and up to 10²⁰ at 900 K, and the second set's often at heavier doping and lower temperature too. Those values hang on the gap, and on giving electrons and holes the same relaxation time.", "The undoped values hang on the gap, and the coefficient above all on the assumption that electrons and holes have the same relaxation time. At 300, 600 and 900 K the two sets disagree even in its sign, so the bands alone don't settle it.", "The values without an axis are for grains of all orientations side by side. It can conduct under 5% as well along a as it does at best, so the coefficient there is of little use, and a few carriers of the other sign can set it.", "The highest power factor is sought among the dopings of 10¹⁷ to 10²¹ per cm³ that give the coefficient the carriers' own sign, and leave the Fermi level within 0.5 eV of the gap. At 600 and 900 K it is still rising at one of those limits. At 600 and 900 K its coefficient is under 100 μV/K in size, so the carriers' own conduction of heat would leave a poor thermoelectric.", "The remaining notes are on the crystal's structure and ground state.", "The ground state's bands, in r²SCAN, touch or overlap only slightly, and that functional can close a real gap."]}, "run_times": {"this_property": ["r²SCAN+SOC single point with band energies, 16 runs (12 atoms, 72 k-points): from 12 s (bands at 4 k-points) to 93 s (bands at 65 k-points) on 16 vCPUs, summing to 12 min.", "Gaussian-process model of a hybrid's correction to the bands, 4 runs: 2 to 3 s each on 4 vCPUs (AMD EPYC), summing to 11 s.", "HSE06+SOC single point with band energies, 7 runs (12 atoms, 18 k-points, bands at 6 k-points, light settings): 1.8 to 2.9 min each on 32 vCPUs (Intel Xeon), summing to 16 min.", "BoltzTraP2, band interpolation and Boltzmann transport (12 atoms, 10 bands, 696 irreducible k-points): 31 s on 4 vCPUs (AMD EPYC).", "BoltzTraP2, band interpolation and search for valleys (12 atoms, 10 bands, 696 irreducible k-points): 27 s on 4 vCPUs (AMD EPYC).", "Together these used 12 vCPU-hours."]}}